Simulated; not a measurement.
{"formula": "Sr2Zn2O2SeS", "space_group": "P3m1", "property": "point defect", "of": {"defect": "N on S's site"}, "method": {"name": "HSE06 supercell at one k-point, with the atoms held where r²SCAN left them after a search in PBEsol, and corrected for its size", "program": "VASP 6.6.1, with our DFT code for the band gap and the permittivities, and pydefect 0.10.1 for the correction", "known_error": "Only two deep acceptors' levels were checked, which were 0.06 and 0.13 eV deeper than measured; it binds localised holes less deeply than our study in r²SCAN, by up to 2 eV in the widest gaps."}, "notes": ["Charges from +1 to −1 were calculated, in a supercell of 56 atoms whose images lie 10.5 Å apart. There, at one mean-value k-point, away from Γ, VASP relaxed ten defect structures with PBEsol, and then, with r²SCAN, the best at each charge that the defect held. A relaxation stops, often at its first step in the second functional, once it is predicted to gain under 4 meV more in the first or 8 meV in the second, and that gain is counted. One that runs out of steps may have up to 50 meV left. The size correction (after Kumagai and Oba) uses a static permittivity of 9.2 to 10.9 by axis.", "Only the nearest neighbours are listed, so longer bonds may be left out.", "The remaining notes are on the crystal's structure and ground state.", "The gap in r²SCAN is typically 20 to 30% too narrow, by our tests."], "caution": "Some of these results are doubtful; see the notes after them.", "structure": {"cell": {"a": 3.968, "c": 11.684}, "sites": [["Sr", "1a", 0, 0, 0], ["Sr", "1b", "1/3", "2/3", 0.4887], ["Zn", "1c", "2/3", "1/3", 0.2643], ["Zn", "1c", "2/3", "1/3", 0.7754], ["O", "1c", "2/3", "1/3", 0.4257], ["O", "1c", "2/3", "1/3", 0.9369], ["Se", "1a", 0, 0, 0.6931], ["S", "1b", "1/3", "2/3", 0.1945]], "relaxed_in": "r²SCAN", "starting_structure": "a calculated one from the Open Quantum Materials Database"}, "values": {"host_band_gap_eV": 3.1, "stable_charges": [0, -1], "further_charges_may_be_stable": true, "transition_levels": [{"charges": "0/-1", "above_valence_band_eV": 0.79, "below_conduction_band_eV": 2.31}]}, "ground_state": {"method": "r²SCAN", "program": "our DFT code", "energy_above_hull_meV_per_atom": 3, "magnetic_order": "none"}, "notes_on_the_results": {"notes": ["VASP then ran HSE06 on three of the defect's structures and on the perfect cell, with the atoms held. Those are the states that were stable in r²SCAN or might become so, and the hybrid hasn't tested any other charge. The valence-band top is the perfect cell's highest level, moved by r²SCAN's step from its k-point to the true top, and the gap of 3.1 eV is HSE06's by our DFT code.", "As the Fermi level rises through the gap, the defect's charge goes from 0 to −1. (0/−1) lies 0.79 eV above the valence-band top and 2.31 eV below the conduction-band bottom. No positive state was found to be stable in the gap (but no starting structure put a second hole into the first one's distortion).", "Counting from the valence-band top, the study from r²SCAN's energies, in the same gap, has (0/−1) at 1.02 eV. That study's energy at a charge of 0 isn't plain r²SCAN's, whose self-interaction tends to spread a carrier. The trapped hole's energy is taken from its orbital, as calculated in the same structure without that carrier.", "At a charge of −1, it has 3 Zn at 1.99 Å and 3 Sr at 3.01 Å, where S had 3 Zn at 2.43 Å and 4 Sr at 3.23 to 3.44 Å (of which 1 Sr is now 3.79 Å away). At a charge of 0, with one unpaired electron and 81% of the atoms' spin on one N, it has 3 Zn at 2.03 Å and 4 Sr at 3.42 Å, where S had 3 Zn at 2.43 Å and 4 Sr at 3.23 to 3.44 Å.", "With self-interaction taken out, the study in r²SCAN traps a hole 1.02 eV from the valence-band top, at a charge of 0. Methods can differ by half an eV or more on such a carrier, even on one structure.", "HSE06 often makes so wide a gap too narrow, by a few tenths of an eV or, in the widest, by over 2 eV, so levels may lie further from one edge or both than is given, and one just inside the true gap may be missed."]}, "run_times": {"this_property": ["Our DFT code, r²SCAN single point (8 atoms, 72 k-points): 7 s on 4 vCPUs (AMD EPYC).", "Our DFT code, HSE06 single point (8 atoms, 72 k-points): 36 s on 16 vCPUs (AMD EPYC).", "Our DFT code, r²SCAN single point with band energies (8 atoms, 144 k-points, bands at 4 k-points): 7 s on 4 vCPUs (AMD EPYC).", "Our DFT code, r²SCAN DFPT Γ-point phonons, permittivity and Born charges with their ground state (8 atoms, 144 k-points, further k-points of its own for the field's response): 40 s on 16 vCPUs (AMD EPYC).", "pydefect, finite-size charge corrections, 17 runs: 2 to 4 s each on 4 vCPUs, summing to 44 s.", "Its runs, timed or not, include those on the perfect crystal, and the semilocal search for the defect's structures."]}}